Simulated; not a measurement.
{"fragment": "SiHCl", "formula": "SiHCl", "face": "IrSi(011)", "about": "Part of a network of reactions for the thermal atomic layer deposition of IrSi on itself. The slab was cut from the crystal at rev-vdW-DF2's lattice (a = 5.556, b = 3.295, c = 6.265 Å), and is 7.4 Å thick, with its lowest 50% of atoms held and Si outermost. In rev-vdW-DF2 it had the lowest surface energy, by only 1 to 3%, of 38 endings of 9 low-index faces that aren't polar, each in its smallest cell, at chemical potentials midway between those of the film's equilibria with its two neighbouring solids. In rev-vdW-DF2's tests of this slab with Cl, CO and an adatom, a finer k-mesh than the energies' moved an energy of adsorption by up to 0.03 eV (1.6%), and more held layers by 0.07 eV (4.1%), where the percentages are of those energies' mean size.", "method": "Plane-wave PAW DFT. rev-vdW-DF2 made the structures and vibrations, from starts that learned potentials proposed, and r²SCAN+rVV10, optB88-vdW and RPBE are single points on those structures. optB88-vdW is close kin to rev-vdW-DF2, so their agreement shows little, and RPBE has no dispersion, so it binds large fragments too weakly. A star marks what is adsorbed. Each fragment is alone in its cell on a clean face, where a film that grows is crowded and rough. Energies are electronic, with no zero-point energy unless they say so. The slab is Ir48Si48, with its lowest 48 atoms held, in a cell of 1.57 nm² by 22.5 Å, with a dipole correction. Its k-mesh is 2×2 shifted for structures and 2×2 shifted for energies, which are extrapolated from a Gaussian smearing of 0.2 eV. Each energy had a search for lower electronic states. rev-vdW-DF2's also tested for a magnet, and the other methods have spin only where it found one. Free molecules and solids were relaxed in rev-vdW-DF2 too, in cells and meshes of their own, and each method has one cutoff for them and the slab. Atoms count as bonded within 1.22 times the sum of their covalent radii plus 0.1 Å, and hollows of different stacking aren't told apart. Wavenumbers are with the slab held still, so by the reduced mass the stretch of a bond to one of its atoms is too low, by up to about half where that atom is much the lighter.", "search": "The learned potential PET-MAD relaxed 40 starts, which were made by docking it at random sites. It then tried 16 changes to the lowest. Another learned potential relaxed 96 more starts. DFT relaxed 5 of the proposed structures.", "known_errors": ["Against 9 binding energies of H, O and small molecules on Ru, Rh and Ir, derived from measurements, the mean absolute error was 0.33 eV (29% of the mean size) in rev-vdW-DF2, 0.49 (43%) in r²SCAN+rVV10, 0.33 (29%) in optB88-vdW and 0.29 (25%) in RPBE. In rev-vdW-DF2, all of them were too strong. RPBE's error is mostly that of NH₃ and two alkanes, which it binds too weakly or not at all. In rev-vdW-DF2, 7 differences between them of over 0.2 eV (0.61 on average) were 25% off, and 100% had the right sign. So rev-vdW-DF2 missed our pass mark (0.2 eV and 25%, with differences under 50% off and 85% right in sign). Trends between faces are barely tested. No measured case had a halogen, a precursor or a large ligand, or was on Mo or a compound.", "A random 75 early fragments were searched again, about three times as hard and from another seed. In rev-vdW-DF2 that found a state over 0.1 eV lower (3% of a mean formation energy) in 6 of them, by at most 0.8 eV. The larger ones among them had had about 50 to 65 starts on PET-MAD, where later ones have 112."], "first_starts_that_became_something_else_on_PET-MAD": {"Cl* + H* + Si*": 3, "SiCl* + H*": 2, "SiH* + Cl*": 1}, "formation_energy_eV": {"reaction": "SiH4(g) + HCl(g) → SiHCl* + 2 H2(g)", "rev-vdW-DF2": -2.31, "r²SCAN+rVV10": -2.53, "optB88-vdW": -2.25, "RPBE": -1.66, "range": "0.87 eV, 40% of their mean size (0.28 eV without RPBE)", "signs": "agree"}, "in_rev-vdW-DF2": {"bonded": "Si to 2 Ir", "bonds_to_the_slab_Å": {"Si1–Ir(s)": [2.35, 2.36]}, "own_bonds_Å": {"Si1–H2": 1.5, "Si1–Cl3": 2.09}, "bader_charge_e": 0.67, "bader_charges_e": {"Si1": 2.05, "H2": -0.63, "Cl3": -0.75}, "work_function_eV": {"clean": 4.95, "with_it": 5.04}, "d_band_centre_of_the_bonded_atoms_when_clean_eV": -2.11, "largest_move_of_a_slab_atom_Å": 0.2, "wavenumbers_cm-1": "39 67 145 254 327 516 540 769 2101", "poses_and_their_eV_above_it_on_the_structures_mesh": [["Si to 2 Ir", 0.0], ["Si to 2 Ir; Cl to 1 Si", 0.0], ["Si to 2 Ir and 1 Si; Cl to 1 Si", 0.48]], "structure_Å": "Si1 0.00 0.00 1.35; H2 -0.86 -0.88 2.20; Cl3 0.95 1.23 2.74; Ir(s) -0.81 0.98 -0.63; Ir(s) 1.23 -0.95 -0.42"}, "run_times": ["a search for a fragment's poses with the learned potential PET-MAD (99 atoms): 184 s on 16 vCPUs (AMD EPYC).", "relaxations with a learned potential, and not DFT (99 atoms): 13 s on one shared H100.", "rev-vdW-DF2 relaxation of a slab, 6 runs (96 to 99 atoms): 55 to 268 s each on 16 vCPUs (AMD EPYC, Intel Xeon).", "rev-vdW-DF2 single point on a slab, with a search for lower electronic states, 4 runs (96 to 99 atoms): 24 to 949 s each on 16 vCPUs (AMD EPYC, Intel Xeon).", "r²SCAN+rVV10 single point on a slab, with a search for lower electronic states, 2 runs (96 to 99 atoms): 126 to 144 s each on 16 vCPUs (AMD EPYC).", "optB88-vdW single point on a slab, with a search for lower electronic states, 2 runs (96 to 99 atoms): 24 to 38 s each on 16 vCPUs (AMD EPYC).", "RPBE single point on a slab, with a search for lower electronic states, 2 runs (96 to 99 atoms): 22 to 25 s each on 16 vCPUs (AMD EPYC).", "rev-vdW-DF2 force constants of an adsorbate by finite differences in the DFT code (99 atoms): 306 s on 16 vCPUs (AMD EPYC)."]}